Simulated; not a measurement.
{"formula": "Ba2NiIr3O12", "space_group": "C2/m", "property": "orbital make-up of the electronic states", "method": {"name": "r²SCAN+U (U = 2.4 eV on Ni), with Löwdin's projections of the states", "program": "our DFT code", "known_error": "In our tests on eleven compounds of Cr to Ni, VASP's U, which acts on other orbitals than our DFT code's, gave the d states 1 to 9 points more of the valence edge, in one made the lowest empty state another band's, and moved the d states' centre up by up to 0.4 eV and the anion's p down by up to 0.6 in the five where those were compared, while another choice of orbitals often changes a share by 10 to 60% of itself."}, "notes": ["Our DFT code projects the states on free atoms' orbitals, made orthogonal by Löwdin's method, and our own script averages over energy, so counts and shares are approximate.", "A shell's centre is the mean energy of the middle 80% of its filled states, over all its element's atoms, and its marks are the means around their 10% and 90% points. Its count includes its share of the bonds, so a formally empty shell has one too.", "What a shell has below the lowest energy that is counted, as in the 2s bands of N, O and F, is left out, so its count can be short.", "Energies are from the Fermi level, and states are counted down to −12 eV, or −17 for Ba 5p. A shell may have gaps between its marks, so its centre is a mean and needn't be a level. Weight in a distant band can pull a mark far out, and the centre too.", "The U lowers the filled states of the shell that it acts on and raises the empty ones, so these figures depend on its size.", "Densities of states are of both spins, and are converged to about 5%, except beside narrow peaks and in dips. Those at the Fermi level are averaged over about 0.1 eV, so beside a steep edge they take in its tail.", "The rest of the states lies in shells that aren't named, such as most elements' outer s, or in no orbital, as between the atoms. Most metals' empty p shells aren't projected on, so their neighbours' counts and shares take in part of that weight.", "The empty d shell of Ba is projected on for the shares, and not for the counts.", "The d shell of Ba is wide enough to take in part of the neighbours' states, so its weight at the Fermi level can be too high.", "These states are calculated without spin–orbit coupling, which would split Ba 5p and Ir 5d.", "The remaining notes are on the crystal's structure and ground state.", "The magnetic orders were compared without spin–orbit coupling, which is strong on Ir, and can change which is lowest.", "r²SCAN+U can choose the wrong magnetic order, or give one to a crystal that really has none."], "caution": "The crystal's structure or ground state is in some doubt; see the notes after the results.", "values": {"filled_shells": {"Ba 5p": {"electrons_per_atom": 5.9, "centre_eV": -12.33, "lower_mark_eV": -12.5, "upper_mark_eV": -12.2}, "Ni 3d": {"electrons_per_atom": 8.0, "centre_eV": -3.84, "lower_mark_eV": -6.4, "upper_mark_eV": -1.6}, "Ir 5d": {"electrons_per_atom": 6.2, "centre_eV": -4.53, "lower_mark_eV": -7.7, "upper_mark_eV": -0.4}, "O 2p": {"electrons_per_atom": 4.9, "centre_eV": -3.72, "lower_mark_eV": -7.1, "upper_mark_eV": -1.1}}, "states_at_the_fermi_level_per_eV_per_atom": 0.46, "mean_states_per_eV_per_atom_in_ranges_from_the_fermi_level": {"−1.5 to 0 eV": 0.49, "−0.3 to 0 eV": 0.55, "0 to 0.3 eV": 0.35, "0 to 1.5 eV": 0.29}, "shares_at_the_fermi_level_percent": {"O 2p": 50, "Ir 5d": 43, "Ni 3d": 2, "Ba 5d": 2, "the rest": 2}, "states_at_the_fermi_level_per_eV_per_atom_of_its_element": {"Ba 5d": 0.087, "Ni 3d": 0.17, "Ir 5d": 1.18, "O 2p": 0.35}}, "structure": {"cell": {"a": 11.769, "b": 7.047, "c": 6.875, "beta": 123.25}, "sites": [["Ba", "4i", 0.3581, 0, 0.6222], ["Ni", "2a", 0, 0, 0], ["Ir", "2c", 0, 0, 0.5], ["Ir", "4e", 0.25, 0.25, 0], ["O", "4i", 0.0754, 0, 0.3165], ["O", "4i", 0.3335, 0, 0.0926], ["O", "8j", 0.1213, 0.1987, 0.0729], ["O", "8j", 0.1335, 0.1982, 0.6659]], "relaxed_in": "r²SCAN+U (U = 2.4 eV on Ni)", "starting_structure": "a calculated one from the Alexandria database"}, "ground_state": {"method": "r²SCAN+U", "program": "our DFT code", "energy_above_hull_meV_per_atom": 81, "magnetic_order": "ferrimagnetic"}, "notes_on_the_results": {"notes": ["Within 1.5 eV of the Fermi level the density of states, per eV and atom and averaged over about 0.1 eV, is highest (0.81) at −0.40 eV. It stays above half of that from −0.88 to +0.08 eV. Within 1.5 eV of the Fermi level it is lowest (0.030) at +1.15 eV.", "The remaining notes are on the crystal's structure and ground state.", "The crystal's relaxation began in space group R-3m with 18 atoms in the primitive cell, and didn't keep that symmetry.", "The electrons with a U may settle in several states, and this is the lowest that a search found in this cell.", "The crystal comes out as a metal with its U, which suits insulators: a U favours moments, and an order of charges or orbitals that would open a gap can be missed."]}, "run_times": {"this_property": ["Our DFT code, r²SCAN+U single point with density of states, 2 runs (18 atoms, 6×6×6 k-mesh, 12×12×12 k-mesh for the density of states, spin-polarised): 2.3 to 4.7 min each on 16 vCPUs.", "Of these, the runs added for the analysis of the shells (methods run: r²SCAN+U) used 75 vCPU-minutes.", "Of these, the runs added for the analysis of the Fermi level (methods run: r²SCAN+U) used 37 vCPU-minutes.", "A calculation may also rest on runs that weren't added for it."]}}